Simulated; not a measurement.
{"formula": "LaSc2Mg3", "space_group": "P4/mmm", "property": "magnetic ordering temperature, exchange couplings and magnons", "method": {"name": "r²SCAN linear response, with a classical Monte Carlo", "program": "The DFT code and UppASD 6.0.2"}, "notes": ["The spins are turned slightly, with all the electrons free to relax, and the energy is mapped on E = −Σ J e·e over pairs of unit vectors, so a positive J favours parallel spins.", "The model leaves out anisotropy, which can hold a collinear order against a small gain.", "The Curie–Weiss temperature is much rougher than an ordering temperature, and can have the wrong sign where couplings compete.", "A coupling's neighbours are the number of such pairs that an atom of its first site has, on average."], "caution": "Some of these results are doubtful; see the notes after them.", "structure": {"cell": {"a": 3.556, "c": 12.256}, "sites": [["La", "1a", 0, 0, 0], ["Sc", "2g", 0, 0, 0.3532], ["Mg", "1d", 0.5, 0.5, 0.5], ["Mg", "2h", 0.5, 0.5, 0.198]], "relaxed_in": "r²SCAN", "starting_structure": "a calculated one from the Alexandria database"}, "values": {"neel_temperature_K": null, "mean_field_temperature_K": null, "curie_weiss_temperature_K": -7.4, "model_keeps_the_order": false, "magnon_bandwidth_meV": null, "mean_spins_with_what_they_induce_μB": {"La": 0.21, "Sc": 0.37}, "chief_couplings": [{"pair": "La–La", "distance_Å": 3.56, "neighbours": 4, "spins": "parallel", "J_meV": 2.68}, {"pair": "Sc–Sc", "distance_Å": 3.56, "neighbours": 4, "spins": "parallel", "J_meV": 1.77}, {"pair": "Sc–Sc", "distance_Å": 3.6, "neighbours": 1, "spins": "opposed", "J_meV": 2.52}, {"pair": "Sc–Sc", "distance_Å": 5.03, "neighbours": 4, "spins": "parallel", "J_meV": -1.45}, {"pair": "Sc–Sc", "distance_Å": 5.06, "neighbours": 4, "spins": "opposed", "J_meV": -2.4}, {"pair": "La–Sc", "distance_Å": 4.33, "neighbours": 2, "spins": "opposed", "J_meV": 1.24}, {"pair": "La–Sc", "distance_Å": 5.6, "neighbours": 8, "spins": "opposed", "J_meV": -0.56}]}, "ground_state": {"method": "r²SCAN", "program": "dft", "energy_above_hull_meV_per_atom": 49, "magnetic_order": "antiferromagnetic"}, "notes_on_the_results": {"notes": ["No d or f shell in it has a moment of over 0.25 μB, so the model takes the atoms with the largest moments for its spins. Such moments needn't act as rigid spins, so its temperatures may be far off.", "In this calculation it is a metal.", "All of one atom's couplings add up to: La +8.19, Sc +15.2 meV. In such a sum each counts as positive where it favours this order. The model fades them out between 12 and 24 Å, and each sum is of the faded ones, though the chief couplings are given whole. Couplings that aren't listed change these sums markedly. In the model, parallel spins lie 6.6 meV per spin above this order, with the structure held.", "Cooled in UppASD, the model ends in a spiral or canted state, 0.31 meV per spin below this order. That gain is 4.6% of the cooled state's energy. In that state the La–La pairs at 3.56 Å that are parallel in this order have a mean cosine of +0.08, and the Sc–Sc pairs at 5.03 Å that are parallel in this order have a mean cosine of +0.05.", "In a classical Monte Carlo (UppASD) the cooled state orders at 37 K, against 56 K in mean field. Since that state isn't the collinear order that was calculated, neither of its temperatures is given as a value. Couplings from small turns may not hold so far from the calculated order, so they suggest only that turning some spins would lower it. Moments this small change their size as they turn, which the model leaves out, so the temperatures may be wrong by a factor of two or more.", "The response is on a k-mesh of 324 points, with a smearing of 0.1 eV.", "A metal's distant couplings converge slowly. In our test on 142 metals of up to 16 atoms, by the force theorem, a k-mesh 1.5 times as fine, with the couplings faded out by 36 Å, changed the mean-field temperature by a median 1%. It changed those stiffnesses and magnon speeds that we would give as values by a median 3%, and one in ten by over 14%, and it reversed the order's stability against small turns in 9 of the metals.", "The remaining notes are on the crystal's structure and ground state.", "DFT often gives a metal weak moments that the real one lacks, so this one's may not be real."]}, "run_times": {"this_property": ["r²SCAN single point (12 atoms, 64 k-points, spin-polarised, light settings): 11 s on 4 vCPUs (AMD EPYC).", "r²SCAN single point with exchange couplings (12 atoms, 324 k-points, spin-polarised): 33 min on 16 vCPUs (Intel Xeon).", "UppASD, classical Heisenberg Monte Carlo temperature scan with the model's ground state (6 spins and 3,310 couplings per cell, supercells of some thousands of spins): 21 min on 2 vCPUs (AMD EPYC).", "Together these used 9.6 vCPU-hours."]}}